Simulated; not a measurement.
{"formula": "TiRuSi", "space_group": "Pnma", "property": "Mössbauer parameters", "of": {"nucleus": "99Ru"}, "method": {"name": "r²SCAN", "program": "dft", "known_error": "In our tests its isomer shifts missed 11 measured ones by 0.06 mm/s on average, of a range of 1.9."}, "notes": ["The parameters are for atoms at rest. Velocities are for the γ ray of 89.4 keV. The coupling is eQVzz, for the excited level's tabulated quadrupole moment Q of +231 mb (Stone, IAEA, INDC(NDS)-0833, 2021).", "The isomer shift is against Ru metal, from the density at the nucleus by a straight line that is fitted to the measured shifts of 11 sites. Four of those are complex ions, which we calculated in salts of our own choice. We haven't compared this nucleus's calculated couplings with measured ones.", "Where the asymmetry is near 1, the signs and Vzz's axis say little.", "The remaining notes are on the crystal's structure and ground state.", "The crystal lies 55 meV per atom above another structure of this formula, a measured one (COD 1523929) in space group Ima2.", "A real form can lie above another if it is made at high pressure or temperature. DFT can also misrank two forms, as r²SCAN puts rutile above anatase, and hcp Co above bcc."], "values": {"sites": {"Ru": {"isomer_shift_mm_per_s": -0.13, "quadrupole_coupling_mm_per_s": 0.25, "Vzz_1e21_V_per_m2": 3.24, "asymmetry": 0.88, "Vzz_axis": "along a"}}}, "structure": {"cell": {"a": 6.122, "b": 3.973, "c": 7.114}, "sites": [["Ti", "4c", 0.0086, 0.25, 0.1922], ["Ru", "4c", 0.163, 0.25, 0.5559], ["Si", "4c", 0.2775, 0.25, 0.8796]], "relaxed_in": "r²SCAN", "starting_structure": "a calculated one from the Materials Project"}, "ground_state": {"method": "r²SCAN", "program": "dft", "energy_above_hull_meV_per_atom": 55, "magnetic_order": "none"}, "notes_on_the_results": {"notes": ["By Löwdin's projections, Ru's d orbitals hold 7.50 electrons, and dxy + dx²−y² − (dxz + dyz)/2 − dz² is +0.05, with z along the axis of Vzz. These counts move charge from anions to cations, so they compare only between sites with like neighbours, and to about 0.03 electron. A positive imbalance makes Vzz more positive, but uneven p orbitals, which aren't counted, often outweigh it."]}, "run_times": {"this_property": ["r²SCAN single point with electric field gradients, 2 runs (12 atoms): 6 s (540 k-points) and 12 s (1,120 k-points) on 16 vCPUs (AMD EPYC).", "r²SCAN single point (12 atoms, 540 k-points): 11 s on 16 vCPUs (AMD EPYC).", "Together these used 7.7 vCPU-minutes."]}}